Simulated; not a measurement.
{"formula": "SnV2O6", "space_group": "C2/m", "property": "lattice thermal conductivity", "of": {"temperature_K": 300}, "method": {"name": "harmonic phonons by finite displacements in r²SCAN", "program": "Our DFT code for the forces and phonopy 4.13 for the interpolation, with our own scripts for the force constants and sums", "known_error": "In our tests of r²SCAN, 11 of 136 crystals with a measured structure had an imaginary mode, and in 7 crystals whose lowest mode was at 20i to 73i cm⁻¹, VASP's lay within 9 cm⁻¹ of it."}, "notes": ["The electrons are smeared by 0.15 eV, which weakens any anomaly that comes from the Fermi surface.", "The k-points can move a metal's low modes far: in our tests a denser mesh raised one by half in one metal, and made a large imaginary one real in another.", "The spectrum is that of this magnetic state, and weak moments that the real metal lacks could hide an instability.", "Wavevectors q are in the reciprocal axes of the conventional cell.", "The values leave out spin–orbit coupling.", "The remaining notes are on the crystal's structure and ground state.", "Without a U, r²SCAN can turn an insulating oxide or halide with moments into a metal.", "r²SCAN can give a metal moments that are too large, or that the real one lacks, and can choose the wrong order."], "caution": "Some of these results are doubtful; see the notes after them.", "values": {"conductivity_W_per_m_K": null}, "structure": {"cell": {"a": 9.637, "b": 3.471, "c": 6.721, "beta": 116.88}, "sites": [["Sn", "2a", 0, 0, 0], ["V", "4i", 0.1663, 0, 0.6128], ["O", "4i", 0.0211, 0, 0.7076], ["O", "4i", 0.3024, 0, 0.4269], ["O", "4i", 0.3529, 0, 0.8893]], "relaxed_in": "r²SCAN", "starting_structure": "a calculated one from the Alexandria database"}, "ground_state": {"method": "r²SCAN", "program": "our DFT code", "energy_above_hull_meV_per_atom": 88, "magnetic_order": "ferromagnetic", "kind_of_order_is_decided_in_this_method": false}, "notes_on_the_results": {"notes": ["No conductivity was calculated, since the Boltzmann equation needs every phonon to be real.", "The imaginary modes weren't calculated again with more k-points, although too few can make one where the bands are steep.", "There are imaginary modes at 2 of the 6 wavevectors that were calculated. The lowest calculated mode is 298i cm⁻¹ at q = (1/2, 1/2, 1/2). It has 89% of its kinetic energy on O and 11% on V. O moves furthest. So in r²SCAN the crystal would distort at 0 K, but that functional can invent such a mode in a magnetic metal. In our test it gave a stable ferromagnet (hcp Co) a mode of about 250i cm⁻¹ in two codes, where PBEsol has a real one at 266 cm⁻¹.", "The remaining notes are on the crystal's structure and ground state.", "The magnetic order is undecided, since the lowest states are too close to rank with confidence."]}, "run_times": {"this_property": ["Our DFT code, r²SCAN single point, 81 runs (spin-polarised): from 24 s (9 atoms, 672 k-points) to 80 s (18 atoms, 336 k-points) on 16 vCPUs (AMD EPYC), summing to 67 min.", "phonopy, phonon spectrum and thermal properties from given force constants (9 atoms): 2 s on 4 vCPUs (AMD EPYC).", "phonopy, phonon density of states from given force constants (9 atoms): 2 s on 4 vCPUs (AMD EPYC).", "Together these used 18 vCPU-hours."]}}